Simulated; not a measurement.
{"formula": "SrZn6Ga4", "space_group": "P-6m2", "property": "plasma frequency and Fermi velocity", "method": {"name": "r²SCAN", "program": "The DFT code and BoltzTraP2 26.3.1", "known_error": "In our tests on 28 metals, its plasma frequencies missed the measured ones by 13% in the median and were mostly too high, most of all in the magnets Fe and FeSn, at 1.7 and 2.6 times the measured."}, "notes": ["BoltzTraP2 interpolated the bands from 592 irreducible k-points. The sums over the Fermi surface are at 300 K, without spin–orbit coupling. The plasma frequency is Drude's, unscreened. All electrons are taken to have one mean free path λ, which isn't calculated. Correlations that make electrons heavier are left out."], "values": {"plasma_frequency_eV": 5.14, "rms_fermi_velocity_1e5_m_per_s": 8.81, "resistivity_times_mean_free_path_1e-16_ohm_m2": 17.4, "lowest_plasma_frequency_eV": 4.93, "highest_plasma_frequency_eV": 5.56, "resistivity_times_mean_free_path_along_best_axis_1e-16_ohm_m2": 14.3, "resistivity_times_mean_free_path_along_worst_axis_1e-16_ohm_m2": 19.6}, "structure": {"cell": {"a": 7.32, "c": 4.178}, "sites": [["Sr", "1a", 0, 0, 0], ["Zn", "3j", 0.536, 0.464, 0], ["Zn", "3k", 0.2053, 0.7947, 0.5], ["Ga", "1c", "1/3", "2/3", 0], ["Ga", "3k", 0.7973, 0.2027, 0.5]], "relaxed_in": "r²SCAN", "starting_structure": "a calculated one from the Alexandria database"}, "ground_state": {"method": "r²SCAN", "program": "dft", "energy_above_hull_meV_per_atom": 97, "magnetic_order": "none"}, "notes_on_the_results": {"notes": ["The plasma frequency is 4.93 eV in the ab plane and 5.56 along c, with a root mean square of 5.14. On their own k-mesh, these sums have 0.23 states per eV and atom at the Fermi level.", "The resistivity times λ is 19.6 × 10⁻¹⁶ Ω m² in the ab plane and 14.3 along c, with a harmonic mean of 17.4."]}, "run_times": {"this_property": ["r²SCAN single point with band energies (11 atoms, 270 k-points, bands at 48 k-points): 20 s on 4 vCPUs (AMD EPYC).", "r²SCAN single point with band energies, 6 runs (11 atoms, 270 k-points): from 12 s (bands at 108 k-points) to 28 s (bands at 592 k-points) on 16 vCPUs (AMD EPYC), summing to 2.4 min.", "BoltzTraP2, band interpolation and Boltzmann transport, 4 runs (11 atoms): from 11 s (7 bands, 48 irreducible k-points) to 16 s (7 bands, 252 irreducible k-points) on 4 vCPUs, summing to 53 s.", "Together these used 43 vCPU-minutes."]}}